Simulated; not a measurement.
{"material": "amorphous Si₈₆P₁₄ oxide", "family": "silicate glasses and oxynitrides", "design": {"base": "Si", "second": "P", "second_percent": 14, "third": null, "third_percent": 0, "fourth": null, "fourth_percent": 0, "nitrogen": 0}, "nominal_atomic_percent": {"O": 67.43, "P": 4.56, "Si": 28.01}, "method": "One cell of this glass, which learned potentials quenched from the melt and DFT then relaxed. One cell's values scatter about the glass's. Springs kept the hot anions from pairing. So fast a quench leaves more disorder than a real glass has, and the composition may really crystallise or unmix. VASP then calculated the cells in r²SCAN+rVV10 at one k-point, without spin. A cell counts as relaxed if no force is over 0.15 eV/Å. A learned potential proposes how the ions follow a strain or a field, and directions in which it slides are pinned. That can leave one cell's modulus a fifth too high. The moduli are Voigt's averages, an upper bound. Neighbours are counted within 1.32 times the cation's usual distance to its three nearest anions, and their means are over the cations. The mean bond length averages each kind of bond's median. The formation energy is from the elements' crystals and molecules, whose runs had their own cutoff and k-meshes, with no correction. The electrons' responses are plain r²SCAN's. The spectrum is of independent electrons on a finer mesh, with the empty bands raised by HSE06's shift. Tauc's line is fitted where α is 30,000 to 200,000 per cm, and no gap is given where it ends well below the cells' lowest transitions. The index is at 633 nm, from ε∞ in a finite field, with that spectrum's dispersion.", "check_against_measurements": {"summary": "Against measurements on dense films and bulk glasses of oxides and oxynitrides, this method's mean error, and its root-mean-square error in a change, were: density 1% low and 5% (45 cases); Young's modulus 18% low and 21% (29 cases); index 1% high and 3% (34 cases); dielectric constant κ 3% low and 37% (76 cases); Tauc gap 13% low and 23% (31 cases, and 1 with no value). Over amorphous materials of all sorts, they were 1% high and 2% for 50 bond lengths, and 1% high and 13% for 53 coordination numbers. No formation energy or thermal conductivity was compared.", "properties": {"density": {"bar": "met", "least_change_taken_as_resolved": "12%"}, "Young's modulus": {"bar": "missed, with an error in a change of 21% (23% among films), against a bar of 11% and 64% for predicting no change", "least_change_taken_as_resolved": "26%"}, "refractive index": {"bar": "missed, with an error in a change of 4.1% among films, against a bar of 3.5% and 19% for predicting no change", "least_change_taken_as_resolved": "7%"}, "dielectric constant κ": {"bar": "missed, with an error in a change of 37% (45% among films), against a bar of 15% and 90% for predicting no change", "least_change_taken_as_resolved": "45%"}, "Tauc gap": {"bar": "missed, with an error in a change of 23%, against a bar of 9% and 39% for predicting no change", "least_change_taken_as_resolved": "26%"}, "mean bond length": {"bar": "missed, with an error in a change of 2.7% among films, against a bar of 2% and 22% for predicting no change", "least_change_taken_as_resolved": "4%"}, "mean coordination number": {"bar": "missed, with an error in a change of 13% (15% among films), against a bar of 10% and 69% for predicting no change", "least_change_taken_as_resolved": "17%"}}}, "atoms_in_the_cell": {"O": 66, "P": 4, "Si": 28}, "density_g_per_cm3": 2.335, "youngs_modulus_gpa": 75.364, "mean_coordination": 4.031, "mean_bond_length_angstrom": 1.61, "formation_energy_ev_per_atom": -2.893, "static_dielectric_constant": 4.075, "refractive_index": 1.485, "tauc_gap_ev": 8.129, "bulk_modulus_gpa": 41.102, "shear_modulus_gpa": 31.549, "electronic_dielectric_constant": 2.184, "hse06_gap_between_levels_at_gamma_ev": 6.504, "failures": [], "structure_from_the_learned_potential": {"cubic_cell_side_angstrom": 11.176, "positions_angstrom": {"O": [[5.956, 10.585, 4.75], [7.915, 10.391, 10.613], [3.844, 6.889, 2.118], [5.575, 8.482, 3.14], [8.134, 1.573, 2.413], [0.983, 7.105, 4.257], [3.47, 10.807, 2.087], [3.213, 3.79, 7.345], [5.94, 1.273, 6.702], [3.774, 7.576, 9.766], [7.427, 6.756, 9.84], [5.909, 6.914, 7.693], [1.579, 9.059, 2.777], [6.982, 4.678, 8.39], [8.101, 5.456, 0.872], [6.907, 3.752, 10.959], [2.49, 5.865, 0.036], [3.818, 6.338, 6.556], [5.026, 3.058, 9.45], [1.796, 0.25, 4.076], [0.823, 0.11, 8.967], [8.116, 8.079, 0.708], [9.272, 11.075, 4.178], [10.709, 0.146, 6.268], [5.719, 0.544, 9.946], [6.293, 6.359, 2.088], [0.045, 3.881, 3.23], [4.874, 4.869, 0.764], [6.005, 5.821, 5.349], [9.97, 6.752, 10.563], [6.469, 2.034, 4.293], [10.297, 9.332, 11.076], [10.568, 0.89, 1.987], [10.625, 2.753, 5.599], [10.258, 5.34, 5.096], [4.08, 1.19, 4.891], [1.128, 7.832, 10.024], [10.353, 1.924, 8.193], [10.082, 8.554, 8.641], [8.494, 1.508, 6.476], [1.412, 2.599, 8.834], [7.409, 10.866, 8.121], [0.036, 9.338, 4.621], [2.0, 1.668, 6.378], [1.502, 5.32, 6.094], [10.465, 7.968, 2.562], [9.17, 9.139, 6.191], [3.548, 9.528, 4.398], [3.563, 9.929, 10.809], [8.672, 3.544, 4.037], [1.352, 2.523, 1.456], [6.641, 3.775, 2.374], [3.623, 1.36, 11.116], [3.602, 1.278, 8.425], [1.434, 0.061, 0.594], [5.261, 8.225, 5.785], [10.985, 7.284, 6.622], [10.991, 1.801, 10.608], [2.536, 4.665, 2.292], [2.184, 5.888, 8.579], [7.424, 2.238, 8.765], [8.498, 6.805, 7.42], [5.313, 8.268, 0.699], [2.258, 2.81, 4.003], [8.687, 10.252, 1.871], [5.8, 9.21, 9.51]], "P": [[0.367, 8.327, 3.469], [5.314, 6.722, 6.262], [5.294, 7.458, 2.022], [0.336, 1.472, 9.154]], "Si": [[5.641, 0.979, 5.142], [6.571, 4.759, 1.092], [7.474, 2.771, 3.277], [10.174, 3.853, 4.472], [10.029, 10.211, 5.316], [7.267, 6.262, 8.329], [8.442, 6.696, 11.126], [2.703, 5.314, 7.17], [10.096, 1.602, 6.6], [9.637, 7.949, 7.222], [0.464, 1.312, 0.876], [3.04, 11.145, 0.544], [5.116, 9.229, 4.53], [6.606, 3.476, 9.429], [2.358, 6.793, 9.9], [4.598, 8.751, 10.467], [8.785, 9.509, 0.474], [6.736, 10.533, 9.553], [4.496, 1.567, 9.753], [2.586, 10.232, 3.321], [0.33, 6.256, 5.516], [2.511, 1.488, 4.858], [7.323, 1.206, 7.537], [10.718, 8.124, 10.074], [1.534, 3.487, 2.737], [9.171, 0.377, 2.629], [3.468, 5.474, 1.263], [2.604, 2.33, 7.723]]}}, "structure_relaxed_by_dft": {"cubic_cell_side_angstrom": 11.183, "positions_angstrom": {"O": [[5.952, 10.579, 4.761], [7.92, 10.394, 10.626], [3.854, 6.896, 2.113], [5.572, 8.478, 3.142], [8.146, 1.591, 2.407], [0.962, 7.114, 4.251], [3.469, 10.814, 2.095], [3.21, 3.787, 7.343], [5.945, 1.269, 6.706], [3.778, 7.579, 9.787], [7.421, 6.77, 9.857], [5.909, 6.921, 7.702], [1.573, 9.059, 2.774], [7.0, 4.691, 8.401], [8.105, 5.453, 0.868], [6.905, 3.755, 10.966], [2.491, 5.861, 0.037], [3.837, 6.323, 6.558], [5.035, 3.067, 9.448], [1.788, 0.239, 4.085], [0.836, 0.104, 8.969], [8.123, 8.085, 0.714], [9.262, 11.101, 4.184], [10.73, 0.145, 6.255], [5.731, 0.551, 9.946], [6.3, 6.374, 2.068], [0.04, 3.884, 3.238], [4.871, 4.868, 0.773], [6.034, 5.813, 5.375], [9.972, 6.764, 10.569], [6.475, 2.018, 4.29], [10.308, 9.346, 11.089], [10.577, 0.882, 1.988], [10.631, 2.755, 5.605], [10.26, 5.343, 5.112], [4.078, 1.185, 4.893], [1.128, 7.828, 10.031], [10.369, 1.907, 8.195], [10.092, 8.572, 8.652], [8.504, 1.498, 6.479], [1.411, 2.593, 8.841], [7.425, 10.875, 8.131], [0.002, 9.339, 4.586], [1.996, 1.661, 6.386], [1.505, 5.341, 6.096], [10.478, 7.961, 2.526], [9.171, 9.16, 6.199], [3.543, 9.515, 4.395], [3.574, 9.942, 10.819], [8.673, 3.543, 4.049], [1.344, 2.529, 1.454], [6.641, 3.78, 2.383], [3.639, 1.367, 11.129], [3.607, 1.281, 8.435], [1.441, 0.066, 0.59], [5.257, 8.207, 5.78], [10.985, 7.303, 6.621], [10.999, 1.789, 10.605], [2.53, 4.673, 2.303], [2.198, 5.89, 8.582], [7.431, 2.245, 8.763], [8.502, 6.831, 7.437], [5.317, 8.291, 0.706], [2.25, 2.8, 4.002], [8.686, 10.265, 1.876], [5.807, 9.217, 9.512]], "P": [[0.354, 8.327, 3.448], [5.325, 6.714, 6.27], [5.3, 7.468, 2.014], [0.344, 1.461, 9.157]], "Si": [[5.64, 0.972, 5.147], [6.572, 4.764, 1.099], [7.474, 2.775, 3.283], [10.176, 3.859, 4.481], [10.027, 10.223, 5.308], [7.272, 6.278, 8.341], [8.445, 6.702, 11.137], [2.708, 5.315, 7.17], [10.108, 1.597, 6.601], [9.643, 7.971, 7.23], [0.462, 1.312, 0.874], [3.048, 11.157, 0.548], [5.112, 9.222, 4.536], [6.617, 3.485, 9.432], [2.362, 6.793, 9.906], [4.605, 8.761, 10.472], [8.794, 9.516, 0.483], [6.746, 10.54, 9.56], [4.505, 1.573, 9.76], [2.579, 10.231, 3.324], [0.325, 6.268, 5.52], [2.507, 1.482, 4.863], [7.33, 1.206, 7.539], [10.727, 8.137, 10.085], [1.528, 3.489, 2.74], [9.173, 0.386, 2.63], [3.463, 5.474, 1.27], [2.605, 2.327, 7.728]]}}, "run_times": ["melt and quench on the learned potential PET-MAD-S 1.6 (with VASP's single points, to correct its pressure), 5 runs (98 atoms): 4,792 to 5,296 s each on 4 vCPUs (AMD EPYC).", "r²SCAN+rVV10 relaxation in VASP, 6 runs (98 to 102 atoms): 264 to 710 s each on 16 vCPUs (AMD EPYC, Intel Xeon).", "r²SCAN response to a field in VASP, 4 runs (98 to 102 atoms): 665 to 1,193 s each on 16 vCPUs (AMD EPYC, Intel Xeon).", "r²SCAN response to a field in VASP (again, by damped steps, as the Born charges had missed their sum rule), 3 runs (98 to 102 atoms): 1,338 to 2,872 s each on 16 vCPUs (AMD EPYC, Intel Xeon).", "r²SCAN+rVV10 force constants in VASP, 4 runs (98 to 102 atoms): 394 to 978 s each on 16 vCPUs (AMD EPYC).", "r²SCAN+rVV10 elastic constants in VASP, 6 runs (98 to 102 atoms): 722 to 1,284 s each on 16 vCPUs (AMD EPYC, Intel Xeon).", "HSE06 levels in VASP, 4 runs (98 to 102 atoms): 132 to 171 s each on 16 vCPUs (AMD EPYC, Intel Xeon).", "r²SCAN optical spectrum in VASP, 4 runs (98 to 102 atoms): 427 to 1,085 s each on 16 vCPUs (AMD EPYC, Intel Xeon).", "melt and quench on the learned potential PET-MAD-S 1.6 (102 atoms): 7,778 s on 4 vCPUs (AMD EPYC)."]}